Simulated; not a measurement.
{"material": "amorphous Y₂O₃ on Si₃Ge", "family": "amorphous insulators on silicon, germanium and other cubic channels", "design": {"channel": "Si3Ge", "host": "Y", "guest": null, "share": 0.3, "nitrogen": 0}, "what": "one periodic stack of amorphous Y₂O₃ and Si₃Ge(001), with two interfaces", "formula": "Y44Ge24O82Si64", "method": "A stack is periodic, with two abrupt interfaces on Si₃Ge(001), and has no native oxide, interlayer, hydrogen or fixed charge. The insulator has just enough extra anions to take the electrons of the faces' cut bonds. The channel is an unstrained, ordered cell of eight atoms, and not a random alloy. The insulator was melted and quenched between the faces by the learned potential PET-MAD, with every mass set to 25 u, under restraints that keep the channel whole, its back bonds free of anions, the anions apart and the film unpolarised. Then r²SCAN relaxed it for up to about eight steps at one k-point, with the channel's inner planes held, and lined up the two sides by the potentials at their atoms. The insulator's edges are medians over 6 cells of the glass alone, which PET-MAD quenched and r²SCAN relaxed. They are from PBE0 with 1/ε∞ of exact exchange, in one snapshot of PET-MAD's zero-point and 300 K vibrations. The channel's edges are HSE06's at r²SCAN's lattice, with the valence edge raised as spin–orbit coupling raises r²SCAN's. The code is our DFT code, but for the channel's lattice and spin–orbit shift and the glass's ε∞, which are VASP's.", "check_against_measurements": {"summary": "This method failed its check, against internal photoemission from one group on 12 channels and photoemission from seven groups on silicon. Between channels, a change in the insulator's conduction edge over the channel's valence edge was 0.68 eV off (root mean square), where 0.5 was allowed and predicting no change gives 0.70. A change of insulator was 0.69 eV off for electrons, against 0.64, and 0.87 for holes, against 0.92. Without silica, both were about twice as far off as predicting no change. Against internal photoemission, the conduction edges of insulators other than silica lay 0.5 eV too low on silicon, on average, and 0.5 eV too high on germanium. Barriers for holes were 0.7 eV too high on average, and Al₂O₃'s and HfO₂'s on silicon 0.9 to 2.3 eV too high. Nine of the alloy channels weren't compared, SiGe among them. The channel's gap, which the barrier for electrons subtracts, is unchecked, as are the density, the permittivity and the bonds.", "properties": {}}, "caveats": ["The potential feels no long-range field, and it sets where the ions near the interface end up, and so the interface's dipole. Melting eight pairs again in r²SCAN moved their mean barriers by up to 0.7 eV, and the standard errors leave that out.", "A stack has a gap if r²SCAN gives it over 0.3 eV at its one k-point. The others are averaged in, and the mean is unsound if they are the majority.", "By our own rule, a cell is partly crystallised if its cations' strongest Bragg peak is over half a perfect crystal's. Glassy ones have 0.15 to 0.4 of it, and some lie between.", "The hybrid's gaps of these glasses can miss those of real films by about 2 eV either way. Silica's is 9.9 eV against a measured 8.9 (Afanas'ev and Stesmans, 2000)."], "against_photoemission": "This very pair wasn't compared. In the check's Y₂O₃ on Si, the insulator's conduction edge over the channel's valence edge is 0.13 eV below the median of 2 series of measurements (whose values span 0.4 eV), and the barrier for holes is 0.14 eV below the median of 2 series of measurements (whose values span 0.8 eV). This design may miss by another amount.", "this_stack": {"electron_barrier_ev": 1.77, "hole_barrier_ev": 2.778, "r2scan_gap_at_one_k_point_ev": 1.131}, "mean_of_all_stacks": {"electron_barrier_ev": 1.724, "hole_barrier_ev": 2.824, "percent_with_a_gap": 100.0}, "partly_crystallised": false, "strongest_bragg_peak_of_the_cations": 0.304, "mean_atom_of_the_channel_faces": {"bonds_to_insulator_anions": 2.0, "bonds_to_insulator_cations": 0.0, "bonds_along_the_face": 0.0, "share_with_under_four_bonds": 0.0}, "largest_force_left_ev_angstrom": 0.049, "quench_ps": 13.8, "structure_from_learned_potential": {"lattice_angstrom": [[10.99, 0.0, 0.0], [0.0, 10.99, 0.0], [0.0, 0.0, 31.121]], "sites_fractional": [["Si", 0.0287, 0.0229, 0.4476], ["Si", 0.2295, 0.2294, 0.4351], ["Si", 0.9832, 0.4717, 0.437], ["Si", 0.282, 0.7772, 0.4456], ["Si", 0.4786, 0.9886, 0.4425], ["Si", 0.7755, 0.2653, 0.4486], ["Si", 0.5322, 0.5178, 0.4475], ["Si", 0.7349, 0.729, 0.449], ["Ge", 0.1191, 0.3668, 0.3918], ["Si", 0.3761, 0.1225, 0.3958], ["Ge", 0.1257, 0.8728, 0.4024], ["Si", 0.3844, 0.6267, 0.4018], ["Ge", 0.6308, 0.3707, 0.4022], ["Si", 0.8793, 0.1234, 0.4029], ["Ge", 0.6241, 0.8696, 0.4026], ["Si", 0.8734, 0.6262, 0.4009], ["Si", 0.9912, 0.2411, 0.3516], ["Ge", 0.2482, 0.9972, 0.3528], ["Si", 0.9996, 0.7485, 0.3559], ["Ge", 0.2543, 0.5045, 0.354], ["Si", 0.5022, 0.2512, 0.3547], ["Ge", 0.7504, 0.9996, 0.3566], ["Si", 0.5018, 0.7497, 0.3544], ["Ge", 0.7509, 0.5011, 0.3542], ["Si", 0.1236, 0.1264, 0.309], ["Si", 0.3764, 0.3736, 0.309], ["Si", 0.1236, 0.6264, 0.309], ["Si", 0.3764, 0.8736, 0.309], ["Si", 0.6236, 0.1264, 0.309], ["Si", 0.8764, 0.3736, 0.309], ["Si", 0.6236, 0.6264, 0.309], ["Si", 0.8764, 0.8736, 0.309], ["Si", 0.9986, 0.0014, 0.2658], ["Si", 0.2514, 0.2486, 0.2658], ["Si", 0.9986, 0.5014, 0.2658], ["Si", 0.2514, 0.7486, 0.2658], ["Si", 0.4986, 0.0014, 0.2658], ["Si", 0.7514, 0.2486, 0.2658], ["Si", 0.4986, 0.5014, 0.2658], ["Si", 0.7514, 0.7486, 0.2658], ["Ge", 0.1236, 0.3736, 0.2217], ["Si", 0.3764, 0.1264, 0.2217], ["Ge", 0.1236, 0.8736, 0.2217], ["Si", 0.3764, 0.6264, 0.2217], ["Ge", 0.6236, 0.3736, 0.2217], ["Si", 0.8764, 0.1264, 0.2217], ["Ge", 0.6236, 0.8736, 0.2217], ["Si", 0.8764, 0.6264, 0.2217], ["Si", 0.9986, 0.2486, 0.1766], ["Ge", 0.2514, 0.0014, 0.1766], ["Si", 0.9986, 0.7486, 0.1766], ["Ge", 0.2514, 0.5014, 0.1766], ["Si", 0.4986, 0.2486, 0.1766], ["Ge", 0.7514, 0.0014, 0.1766], ["Si", 0.4986, 0.7486, 0.1766], ["Ge", 0.7514, 0.5014, 0.1766], ["Si", 0.1236, 0.1264, 0.1324], ["Si", 0.3764, 0.3736, 0.1324], ["Si", 0.1236, 0.6264, 0.1324], ["Si", 0.3764, 0.8736, 0.1324], ["Si", 0.6236, 0.1264, 0.1324], ["Si", 0.8764, 0.3736, 0.1324], ["Si", 0.6236, 0.6264, 0.1324], ["Si", 0.8764, 0.8736, 0.1324], ["Si", 0.9969, 0.0023, 0.0869], ["Si", 0.2521, 0.2492, 0.0892], ["Si", 0.0005, 0.5002, 0.0906], ["Si", 0.2488, 0.7487, 0.0887], ["Si", 0.5045, 0.9993, 0.0887], ["Si", 0.7487, 0.2514, 0.0883], ["Si", 0.5024, 0.4964, 0.0875], ["Si", 0.7557, 0.7467, 0.0873], ["Ge", 0.119, 0.3707, 0.0464], ["Si", 0.3887, 0.1369, 0.0465], ["Ge", 0.1169, 0.8678, 0.0423], ["Si", 0.3744, 0.6205, 0.0456], ["Ge", 0.6214, 0.3668, 0.0397], ["Si", 0.8774, 0.137, 0.0433], ["Ge", 0.6281, 0.869, 0.0423], ["Si", 0.8915, 0.6267, 0.0444], ["Si", 0.986, 0.275, 0.9973], ["Ge", 0.2685, 0.9978, 0.0073], ["Si", 0.0294, 0.7176, 0.9935], ["Ge", 0.2374, 0.4997, 0.9998], ["Si", 0.5156, 0.2254, 0.9912], ["Ge", 0.7398, 0.0225, 0.9982], ["Si", 0.4728, 0.7638, 0.0028], ["Ge", 0.774, 0.4886, 0.001], ["O", 0.6001, 0.3435, 0.809], ["Y", 0.8992, 0.3882, 0.7311], ["O", 0.0591, 0.2133, 0.9585], ["O", 0.3995, 0.1407, 0.7522], ["O", 0.6096, 0.1142, 0.9818], ["Y", 0.9644, 0.0725, 0.7224], ["O", 0.6975, 0.4962, 0.8704], ["Y", 0.3544, 0.8863, 0.9159], ["O", 0.8399, 0.9651, 0.5669], ["O", 0.7611, 0.7741, 0.8841], ["Y", 0.9228, 0.7792, 0.547], ["O", 0.8407, 0.026, 0.8552], ["O", 0.1184, 0.1711, 0.8691], ["O", 0.6428, 0.7243, 0.6749], ["Y", 0.8208, 0.938, 0.6387], ["Y", 0.3295, 0.8727, 0.5452], ["Y", 0.9592, 0.1016, 0.9076], ["O", 0.579, 0.6916, 0.7902], ["O", 0.5132, 0.9432, 0.5696], ["Y", 0.8717, 0.4578, 0.9013], ["O", 0.3305, 0.0351, 0.8701], ["O", 0.1448, 0.9614, 0.7117], ["Y", 0.9549, 0.4018, 0.5346], ["Y", 0.922, 0.6837, 0.6881], ["O", 0.1059, 0.848, 0.5689], ["O", 0.2546, 0.7182, 0.4932], ["Y", 0.6155, 0.6594, 0.902], ["Y", 0.1641, 0.6129, 0.5976], ["Y", 0.1553, 0.7976, 0.7536], ["O", 0.2711, 0.6159, 0.784], ["Y", 0.4448, 0.0966, 0.6113], ["O", 0.4626, 0.275, 0.9463], ["Y", 0.7329, 0.264, 0.6392], ["O", 0.7075, 0.341, 0.7115], ["Y", 0.3657, 0.9616, 0.7229], ["O", 0.0235, 0.2516, 0.696], ["O", 0.5298, 0.2125, 0.6616], ["O", 0.7243, 0.2241, 0.4952], ["O", 0.6487, 0.1752, 0.5806], ["O", 0.4773, 0.4669, 0.4928], ["O", 0.5153, 0.8413, 0.876], ["O", 0.8913, 0.3791, 0.9762], ["O", 0.5564, 0.9408, 0.7103], ["O", 0.8834, 0.2099, 0.7691], ["O", 0.7867, 0.7814, 0.4934], ["O", 0.2608, 0.4285, 0.949], ["Y", 0.7545, 0.1867, 0.8229], ["Y", 0.2255, 0.2374, 0.7271], ["Y", 0.0623, 0.5705, 0.8059], ["O", 0.1343, 0.3861, 0.7654], ["Y", 0.3373, 0.4275, 0.8039], ["O", 0.3741, 0.8895, 0.4626], ["Y", 0.4049, 0.7321, 0.8228], ["O", 0.2685, 0.7458, 0.8806], ["Y", 0.4534, 0.7603, 0.6524], ["O", 0.5019, 0.7139, 0.9556], ["O", 0.2181, 0.4557, 0.5513], ["O", 0.9898, 0.9746, 0.4942], ["O", 0.8471, 0.7455, 0.6142], ["O", 0.8526, 0.5067, 0.6693], ["O", 0.3596, 0.9516, 0.65], ["O", 0.6031, 0.1503, 0.8715], ["Y", 0.6702, 0.0315, 0.534], ["Y", 0.2181, 0.5634, 0.8986], ["O", 0.3765, 0.2771, 0.852], ["O", 0.0984, 0.7152, 0.6545], ["Y", 0.0818, 0.2985, 0.6324], ["O", 0.0581, 0.6248, 0.7358], ["O", 0.1165, 0.1202, 0.7791], ["O", 0.8881, 0.3676, 0.4594], ["O", 0.6312, 0.4373, 0.6199], ["Y", 0.4029, 0.3698, 0.6462], ["O", 0.2684, 0.0502, 0.9539], ["Y", 0.2643, 0.2507, 0.5424], ["O", 0.7779, 0.1013, 0.6798], ["Y", 0.6848, 0.9607, 0.888], ["O", 0.1346, 0.1296, 0.457], ["O", 0.28, 0.3096, 0.4753], ["O", 0.6339, 0.0603, 0.7874], ["Y", 0.6945, 0.5209, 0.8003], ["O", 0.4244, 0.2906, 0.5784], ["O", 0.8663, 0.8715, 0.7093], ["Y", 0.6099, 0.1471, 0.7237], ["O", 0.0113, 0.5895, 0.8805], ["O", 0.0062, 0.0236, 0.6333], ["O", 0.3116, 0.8934, 0.7898], ["O", 0.9601, 0.7666, 0.9532], ["O", 0.2635, 0.2208, 0.6526], ["O", 0.3162, 0.7606, 0.706], ["Y", 0.5431, 0.3489, 0.8796], ["O", 0.6308, 0.6244, 0.4584], ["Y", 0.6403, 0.5263, 0.6887], ["Y", 0.6784, 0.806, 0.7393], ["O", 0.9819, 0.5851, 0.5647], ["O", 0.5337, 0.0543, 0.4834], ["O", 0.0685, 0.9439, 0.8934], ["O", 0.8963, 0.4552, 0.8009], ["O", 0.3732, 0.8718, 0.9913], ["O", 0.7662, 0.6087, 0.7403], ["O", 0.1745, 0.4382, 0.8467], ["O", 0.7639, 0.4625, 0.5394], ["Y", 0.9588, 0.7881, 0.8823], ["O", 0.3251, 0.7378, 0.5961], ["O", 0.0563, 0.7906, 0.8142], ["O", 0.3541, 0.394, 0.7275], ["O", 0.1391, 0.6228, 0.9769], ["O", 0.4398, 0.5612, 0.669], ["O", 0.1941, 0.4644, 0.6463], ["Y", 0.0421, 0.2782, 0.8174], ["O", 0.0624, 0.508, 0.4792], ["O", 0.8963, 0.3488, 0.6041], ["O", 0.0723, 0.2382, 0.5589], ["O", 0.7995, 0.0057, 0.9457], ["O", 0.7331, 0.5428, 0.95], ["O", 0.2643, 0.0559, 0.5634], ["Y", 0.8055, 0.5437, 0.6023], ["Y", 0.1658, 0.8965, 0.6431], ["Y", 0.6059, 0.3517, 0.5441], ["O", 0.4332, 0.5394, 0.8607], ["Y", 0.4581, 0.1078, 0.8218], ["O", 0.8872, 0.2783, 0.8727], ["Y", 0.2544, 0.5614, 0.7086], ["Y", 0.2657, 0.5133, 0.4903], ["Y", 0.1622, 0.9898, 0.8347], ["Y", 0.0366, 0.0403, 0.561], ["Y", 0.2654, 0.2136, 0.9128]]}, "structure_after_r2scan": {"lattice_angstrom": [[10.99, 0.0, 0.0], [0.0, 10.99, 0.0], [0.0, 0.0, 31.121]], "sites_fractional": [["Si", 0.0284, 0.0225, 0.4466], ["Si", 0.2272, 0.2305, 0.4343], ["Si", 0.9822, 0.4716, 0.4358], ["Si", 0.2831, 0.7781, 0.4443], ["Si", 0.4792, 0.9893, 0.4406], ["Si", 0.7731, 0.2664, 0.4479], ["Si", 0.5292, 0.5209, 0.4463], ["Si", 0.7347, 0.7281, 0.447], ["Ge", 0.1177, 0.3669, 0.391], ["Si", 0.3755, 0.1249, 0.3957], ["Ge", 0.1252, 0.8721, 0.4021], ["Si", 0.3842, 0.6282, 0.4007], ["Ge", 0.6271, 0.3706, 0.4025], ["Si", 0.8783, 0.1237, 0.403], ["Ge", 0.6245, 0.8701, 0.4016], ["Si", 0.8738, 0.6262, 0.4001], ["Si", 0.9902, 0.2402, 0.3511], ["Ge", 0.2484, 0.9979, 0.3527], ["Si", 0.9995, 0.7484, 0.3551], ["Ge", 0.254, 0.5045, 0.3537], ["Si", 0.5015, 0.2513, 0.3541], ["Ge", 0.7511, 0.0003, 0.3557], ["Si", 0.5025, 0.7504, 0.3535], ["Ge", 0.75, 0.4999, 0.3541], ["Si", 0.1236, 0.1264, 0.309], ["Si", 0.3764, 0.3736, 0.309], ["Si", 0.1236, 0.6264, 0.309], ["Si", 0.3764, 0.8736, 0.309], ["Si", 0.6236, 0.1264, 0.309], ["Si", 0.8764, 0.3736, 0.309], ["Si", 0.6236, 0.6264, 0.309], ["Si", 0.8764, 0.8736, 0.309], ["Si", 0.9986, 0.0014, 0.2658], ["Si", 0.2514, 0.2486, 0.2658], ["Si", 0.9986, 0.5014, 0.2658], ["Si", 0.2514, 0.7486, 0.2658], ["Si", 0.4986, 0.0014, 0.2658], ["Si", 0.7514, 0.2486, 0.2658], ["Si", 0.4986, 0.5014, 0.2658], ["Si", 0.7514, 0.7486, 0.2658], ["Ge", 0.1236, 0.3736, 0.2217], ["Si", 0.3764, 0.1264, 0.2217], ["Ge", 0.1236, 0.8736, 0.2217], ["Si", 0.3764, 0.6264, 0.2217], ["Ge", 0.6236, 0.3736, 0.2217], ["Si", 0.8764, 0.1264, 0.2217], ["Ge", 0.6236, 0.8736, 0.2217], ["Si", 0.8764, 0.6264, 0.2217], ["Si", 0.9986, 0.2486, 0.1766], ["Ge", 0.2514, 0.0014, 0.1766], ["Si", 0.9986, 0.7486, 0.1766], ["Ge", 0.2514, 0.5014, 0.1766], ["Si", 0.4986, 0.2486, 0.1766], ["Ge", 0.7514, 0.0014, 0.1766], ["Si", 0.4986, 0.7486, 0.1766], ["Ge", 0.7514, 0.5014, 0.1766], ["Si", 0.1236, 0.1264, 0.1324], ["Si", 0.3764, 0.3736, 0.1324], ["Si", 0.1236, 0.6264, 0.1324], ["Si", 0.3764, 0.8736, 0.1324], ["Si", 0.6236, 0.1264, 0.1324], ["Si", 0.8764, 0.3736, 0.1324], ["Si", 0.6236, 0.6264, 0.1324], ["Si", 0.8764, 0.8736, 0.1324], ["Si", 0.9954, 0.0034, 0.0871], ["Si", 0.2505, 0.2512, 0.0894], ["Si", 0.9993, 0.5011, 0.0907], ["Si", 0.2464, 0.7508, 0.0887], ["Si", 0.5038, 0.0005, 0.0885], ["Si", 0.7467, 0.253, 0.0881], ["Si", 0.5001, 0.4982, 0.0875], ["Si", 0.7535, 0.749, 0.0875], ["Ge", 0.1181, 0.3726, 0.0462], ["Si", 0.3864, 0.139, 0.0469], ["Ge", 0.1155, 0.8717, 0.0421], ["Si", 0.3715, 0.6228, 0.0457], ["Ge", 0.6183, 0.3699, 0.0393], ["Si", 0.8758, 0.1384, 0.043], ["Ge", 0.6265, 0.871, 0.0413], ["Si", 0.8881, 0.6283, 0.045], ["Si", 0.9827, 0.2792, 0.9974], ["Ge", 0.2671, 0.0008, 0.0082], ["Si", 0.0236, 0.7218, 0.9951], ["Ge", 0.2322, 0.5061, 0.9999], ["Si", 0.5104, 0.2279, 0.9917], ["Ge", 0.7351, 0.0277, 0.9983], ["Si", 0.4682, 0.7666, 0.0031], ["Ge", 0.771, 0.4926, 0.0017], ["O", 0.5906, 0.3509, 0.809], ["Y", 0.888, 0.3952, 0.7308], ["O", 0.0534, 0.2211, 0.9572], ["O", 0.3866, 0.1475, 0.7518], ["O", 0.6046, 0.1175, 0.9811], ["Y", 0.9513, 0.0786, 0.7225], ["O", 0.6854, 0.5029, 0.8707], ["Y", 0.3434, 0.8913, 0.9159], ["O", 0.8344, 0.9679, 0.5658], ["O", 0.7527, 0.7836, 0.8847], ["Y", 0.9183, 0.7837, 0.5458], ["O", 0.8278, 0.0372, 0.8553], ["O", 0.1073, 0.1769, 0.8684], ["O", 0.6332, 0.7276, 0.6737], ["Y", 0.8149, 0.9429, 0.6374], ["Y", 0.323, 0.8752, 0.5453], ["Y", 0.9475, 0.1105, 0.9074], ["O", 0.5694, 0.6983, 0.7906], ["O", 0.5054, 0.9504, 0.5687], ["Y", 0.8614, 0.4642, 0.9014], ["O", 0.3187, 0.0412, 0.8707], ["O", 0.1323, 0.9664, 0.7114], ["Y", 0.9441, 0.4047, 0.5334], ["Y", 0.9128, 0.6889, 0.6871], ["O", 0.1018, 0.8494, 0.5687], ["O", 0.2545, 0.7214, 0.4922], ["Y", 0.6095, 0.6672, 0.9024], ["Y", 0.1575, 0.6173, 0.5962], ["Y", 0.144, 0.8037, 0.7543], ["O", 0.2575, 0.623, 0.7837], ["Y", 0.4346, 0.1015, 0.6106], ["O", 0.4553, 0.2778, 0.947], ["Y", 0.7237, 0.2691, 0.639], ["O", 0.6966, 0.3456, 0.7104], ["Y", 0.3539, 0.9677, 0.7226], ["O", 0.0099, 0.2571, 0.6953], ["O", 0.519, 0.2164, 0.6613], ["O", 0.7258, 0.2273, 0.4955], ["O", 0.6405, 0.1813, 0.5804], ["O", 0.4741, 0.4712, 0.492], ["O", 0.5053, 0.8465, 0.8765], ["O", 0.8869, 0.3831, 0.977], ["O", 0.5445, 0.9436, 0.7106], ["O", 0.8706, 0.2168, 0.7687], ["O", 0.7874, 0.7802, 0.4914], ["O", 0.2548, 0.4367, 0.9488], ["Y", 0.7409, 0.1962, 0.8228], ["Y", 0.2113, 0.2422, 0.7267], ["Y", 0.0494, 0.5782, 0.8062], ["O", 0.1197, 0.3918, 0.765], ["Y", 0.3215, 0.4333, 0.8028], ["O", 0.3737, 0.8918, 0.4604], ["Y", 0.394, 0.737, 0.823], ["O", 0.2573, 0.7519, 0.8802], ["Y", 0.4434, 0.7656, 0.6528], ["O", 0.4953, 0.7147, 0.956], ["O", 0.2162, 0.4615, 0.5506], ["O", 0.9901, 0.9741, 0.4935], ["O", 0.8436, 0.7501, 0.6141], ["O", 0.8441, 0.5111, 0.6685], ["O", 0.3482, 0.9566, 0.6494], ["O", 0.5895, 0.1582, 0.8713], ["Y", 0.6648, 0.0384, 0.534], ["Y", 0.2102, 0.5679, 0.8978], ["O", 0.364, 0.2829, 0.8512], ["O", 0.0926, 0.7148, 0.6546], ["Y", 0.0704, 0.3029, 0.6318], ["O", 0.0454, 0.6321, 0.736], ["O", 0.103, 0.1258, 0.7787], ["O", 0.8844, 0.37, 0.4579], ["O", 0.6241, 0.4422, 0.6184], ["Y", 0.3891, 0.3735, 0.6473], ["O", 0.2605, 0.0533, 0.9547], ["Y", 0.2562, 0.2563, 0.5417], ["O", 0.7677, 0.1049, 0.6788], ["Y", 0.6734, 0.9699, 0.8882], ["O", 0.1344, 0.1288, 0.4564], ["O", 0.2765, 0.3115, 0.4747], ["O", 0.621, 0.0703, 0.7873], ["Y", 0.6834, 0.5272, 0.8002], ["O", 0.4146, 0.2937, 0.5789], ["O", 0.8554, 0.876, 0.7084], ["Y", 0.5995, 0.1521, 0.723], ["O", 0.0012, 0.596, 0.8807], ["O", 0.9985, 0.0268, 0.6318], ["O", 0.3006, 0.9002, 0.7899], ["O", 0.9528, 0.7712, 0.955], ["O", 0.2504, 0.2249, 0.6533], ["O", 0.3042, 0.7673, 0.7058], ["Y", 0.529, 0.3562, 0.8791], ["O", 0.6294, 0.6257, 0.4573], ["Y", 0.63, 0.5305, 0.6872], ["Y", 0.6687, 0.8083, 0.7381], ["O", 0.9749, 0.588, 0.5637], ["O", 0.5369, 0.0538, 0.4814], ["O", 0.0575, 0.9518, 0.8938], ["O", 0.884, 0.4631, 0.8007], ["O", 0.3705, 0.8756, 0.991], ["O", 0.7546, 0.6116, 0.7392], ["O", 0.1609, 0.4441, 0.8461], ["O", 0.7558, 0.4677, 0.5384], ["Y", 0.9504, 0.7938, 0.8842], ["O", 0.3198, 0.7407, 0.5958], ["O", 0.0436, 0.7979, 0.8147], ["O", 0.3382, 0.4, 0.7264], ["O", 0.1332, 0.6285, 0.9778], ["O", 0.4292, 0.5659, 0.6688], ["O", 0.1835, 0.4682, 0.6452], ["Y", 0.029, 0.2842, 0.8171], ["O", 0.0589, 0.5081, 0.4785], ["O", 0.8856, 0.3529, 0.603], ["O", 0.0643, 0.2432, 0.5585], ["O", 0.7921, 0.0111, 0.9453], ["O", 0.7277, 0.5472, 0.9507], ["O", 0.256, 0.0602, 0.5622], ["Y", 0.7992, 0.5487, 0.6012], ["Y", 0.156, 0.8987, 0.6434], ["Y", 0.5972, 0.3586, 0.5451], ["O", 0.417, 0.5445, 0.8594], ["Y", 0.445, 0.1133, 0.8212], ["O", 0.8758, 0.2861, 0.8726], ["Y", 0.2397, 0.5693, 0.7071], ["Y", 0.2622, 0.5163, 0.4894], ["Y", 0.1498, 0.9959, 0.8349], ["Y", 0.0332, 0.0442, 0.56], ["Y", 0.2547, 0.215, 0.9127]]}, "definitions": "The barrier for holes is the channel's valence edge less the insulator's, and that for electrons is the insulator's conduction edge less the channel's. By our own rule, the glass's valence edge passes over one filled level for every 20 anions, which in oxides usually puts it 0.2 to 0.7 eV under the highest, and with nitrogen can put it further. Its conduction edge passes over up to as many empty levels that are spread over fewer than ten atoms.", "run_times": ["r²SCAN and HSE06 on the channel's crystal in our DFT code (8 atoms): 120 s on 16 vCPUs (Intel Xeon).", "melt, quench and vibrations of the glass with PET-MAD, 6 runs (100 atoms): 794 to 1,457 s each on 4 vCPUs (AMD EPYC, Intel Xeon).", "r²SCAN relaxation of the glass in our DFT code, 6 runs (100 atoms): 71 to 793 s each on 16 vCPUs (AMD EPYC, Intel Xeon).", "levels of the glass in our DFT code, once with HSE06 and twice with dielectric-dependent PBE0, 6 runs (100 atoms): 268 to 374 s each on 16 vCPUs (AMD EPYC, Intel Xeon).", "melt and quench of the insulator on the channel with PET-MAD, 10 runs (214 atoms): 594 to 1,155 s each on 16 vCPUs (AMD EPYC, Intel Xeon).", "r²SCAN relaxation of the stack in our DFT code, 10 runs (214 atoms): 124 to 294 s each on 16 vCPUs (AMD EPYC, Intel Xeon)."]}